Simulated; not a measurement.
{"formula": "SrIn2O4", "space_group": "Pnma", "property": "point defect", "of": {"defect": "interstitial In"}, "method": {"name": "HSE06 supercell at one k-point, with the atoms relaxed from where r²SCAN left them after a search in PBEsol, and corrected for its size, with r²SCAN's changes of energy in a larger supercell of 168 atoms", "program": "VASP 6.6.1, with our DFT code for the band gap and the permittivities, and pydefect 0.10.1 for the correction", "known_error": "This sort of defect wasn't checked systematically, but donors' levels deeper than 0.1 eV were 0.3 eV from measured ones on average, and anion vacancies' 0.5 eV; those tests had no larger supercell and no relaxation in the hybrid."}, "notes": ["Charges from +3 to +1 were calculated, in a supercell of 84 atoms whose images lie 9.8 Å apart. There, at one mean-value k-point, away from Γ, VASP relaxed 26 defect structures with PBEsol, and then, with r²SCAN, the best at each charge that the defect held. A relaxation stops, often at its first step in the second functional, once it is predicted to gain under 4 meV more in the first or 8 meV in the second, and that gain is counted. One that runs out of steps may have up to 50 meV left. The size correction (after Kumagai and Oba) uses a static permittivity of 12.5 to 14.5 by axis.", "Only its likeliest places were calculated, so a lower one may have been missed. Only the nearest neighbours are listed, so longer bonds may be left out.", "The remaining notes are on the crystal's structure and ground state.", "The gap in r²SCAN is typically 20 to 30% too narrow, by our tests."], "caution": "Some of these results are doubtful; see the notes after them.", "structure": {"cell": {"a": 9.85, "b": 3.276, "c": 11.531}, "sites": [["Sr", "4c", 0.2442, 0.25, 0.1526], ["In", "4c", 0.0695, 0.25, 0.3887], ["In", "4c", 0.0812, 0.25, 0.8939], ["O", "4c", 0.0805, 0.25, 0.5745], ["O", "4c", 0.2933, 0.25, 0.8334], ["O", "4c", 0.3792, 0.25, 0.5211], ["O", "4c", 0.4773, 0.25, 0.2828]], "relaxed_in": "r²SCAN", "starting_structure": "a measured one from the Crystallography Open Database"}, "values": {"host_band_gap_eV": 3.48, "stable_charges": null, "transition_levels": [{"charges": "+3/+1", "above_valence_band_eV": null, "below_conduction_band_eV": null}, {"charges": "+1/0", "above_valence_band_eV": null, "below_conduction_band_eV": null}]}, "ground_state": {"method": "r²SCAN", "program": "our DFT code", "energy_above_hull_meV_per_atom": 0, "magnetic_order": "none"}, "notes_on_the_results": {"notes": ["VASP then relaxed the perfect cell and three of the defect's structures in HSE06, on the same lattice. The perfect cell's atoms moved by up to 0.01 Å, which gained 0.02 eV, and the defect's structures were given the same moves beforehand. The valence-band top is the perfect cell's highest level, moved by r²SCAN's step from its k-point to the true top. The gap of 3.48 eV is HSE06's by our DFT code on r²SCAN's structure, plus the 0.02 eV by which relaxing widened it at the cell's k-point.", "The study in r²SCAN has these doubts. No charge more negative than +1 was calculated. The defect may rearrange again to take more carriers, so which of those are stable isn't known. The hybrid started only from its structures, so a level beside a charge of 0 isn't settled here either.", "With r²SCAN, VASP also relaxed the states that are stable or nearly so in a larger supercell, of 168 atoms whose images lie 13.9 Å apart, and corrected them likewise. That changed their energies by −0.17 eV at +3 and −0.16 eV at +1. HSE06 wasn't run in that cell, and its energies at those charges are given the same changes.", "As the Fermi level rises through the gap, the defect's charge seems to go from +3 to +1, then 0. (+3/+1) isn't settled: at a charge of +2, the search for a trapped electron found only one that has at most a quarter of its orbital on any one atom, and whose depth this method can't give. Such a carrier can still be a small polaron that one atom shares with its neighbours. By r²SCAN or r²SCAN+rVV10, with the self-interaction taken out, most that we examined had over two thirds of their orbital on seven atoms. Whatever that state's energy, the charges +3 and +1 cross 2.65 eV above the valence-band top and 0.84 eV below the conduction-band bottom. The charge of +1 may not be stable at all, since the state at a charge of +2 may lie lower. (+1/0) is shallow: no supercell had that charge, and a hydrogen-like model with a calculated band mass of 0.27 free-electron masses binds it by roughly 0.021 eV. No negative state was found to be stable in the gap.", "Counting from the valence-band top, the study from r²SCAN's energies, in HSE06's gap of 3.46 eV on r²SCAN's structure, has (+3/+1) unsettled at 2.68 eV; (+1/0) shallow, about 0.021 eV from the conduction-band bottom by a hydrogen-like model. Not all of that study's levels are settled.", "At a charge of +3, it has 5 O at 2.02 to 2.14 Å, and one Sr atom has moved 0.8 Å away from it. At a charge of +1, it has 4 O at 2.04 to 2.21 Å, and 2 In atoms have moved 0.9 Å away from it.", "The defect's own relaxation in HSE06 gained 0.03 eV at +3 and 0.04 eV at +1.", "No run was made at a charge of 0, so a deeper state there isn't ruled out. No run was made at a negative charge, since the search stops where PBEsol shows no level of the defect's own for more electrons, so such a state isn't ruled out.", "These further numbers aren't settled. A state at a charge of +2 isn't counted, since a carrier is held only weakly or loosely, and a distortion that wasn't calculated might trap it. If it is counted, then by HSE06's own states, at +3, +2 and +1, the metastable (+3/+2) lies 0.13 eV below the conduction-band bottom, and the uncounted state at a charge of +2 misses being stable by 0.70 eV. The energy of an electron in a wide orbital depends on the cell. At its one k-point, the perfect crystal's lowest empty level lies 0.75 eV above the conduction-band bottom, and the electron gains up to 0.12 eV by exchange with itself.", "HSE06 often makes so wide a gap too narrow, by a few tenths of an eV or, in the widest, by over 2 eV, so levels may lie further from one edge or both than is given, and one just inside the true gap may be missed."]}, "run_times": {"this_property": ["Our DFT code, r²SCAN single point (28 atoms, 24 k-points): 14 s on 4 vCPUs (Intel Xeon 6975P-C).", "Our DFT code, HSE06 single point with band energies (28 atoms, 24 k-points, bands at 7 k-points): 2.5 min on 16 vCPUs (AMD EPYC).", "Our DFT code, r²SCAN single point with band energies (28 atoms, 81 k-points, bands at 4 k-points): 41 s on 4 vCPUs (Intel Xeon Platinum 8259CL).", "Our DFT code, r²SCAN DFPT Γ-point phonons, permittivity and Born charges with their ground state (28 atoms, 48 k-points, further k-points of its own for the field's response): 22 min on 4 vCPUs (Intel Xeon Platinum 8259CL).", "pydefect, finite-size charge corrections, 42 runs: 2 to 5 s each on 4 vCPUs, summing to 1.8 min.", "Its runs, timed or not, include those on the perfect crystal, and the semilocal search for the defect's structures."]}}